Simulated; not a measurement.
{"formula": "CaCO3", "space_group": "Pnma", "property": "point defect", "of": {"defect": "interstitial O"}, "method": {"name": "DD-RSH-CAM supercell at one k-point, with the atoms held where r²SCAN left them after a search in PBEsol, and corrected for its size", "program": "VASP 6.6.1, with our DFT code for the band gap and the permittivities, and pydefect 0.10.1 for the correction"}, "notes": ["Charges from +2 to −2 were calculated, in a supercell of 80 atoms whose images lie 9.9 Å apart. There, at one mean-value k-point, away from Γ, VASP relaxed 15 defect structures with PBEsol, and then, with r²SCAN, the best at each charge that the defect held. A relaxation stops, often at its first step in the second functional, once it is predicted to gain under 4 meV more in the first or 8 meV in the second, and that gain is counted. One that runs out of steps may have up to 50 meV left. The size correction (after Kumagai and Oba) uses a static permittivity of 6.9 to 12.1 by axis.", "Only its likeliest places were calculated, so a lower one may have been missed.", "The remaining notes are on the crystal's structure and ground state.", "The gap in r²SCAN is typically 20 to 30% too narrow, by our tests."], "caution": "Some of these results are doubtful; see the notes after them.", "structure": {"cell": {"a": 5.694, "b": 4.956, "c": 7.945}, "sites": [["Ca", "4c", 0.2404, 0.25, 0.0848], ["C", "4c", 0.0866, 0.25, 0.7377], ["O", "4c", 0.0972, 0.25, 0.5769], ["O", "8d", 0.0884, 0.0258, 0.8195]], "relaxed_in": "r²SCAN", "starting_structure": "a measured one from the Crystallography Open Database"}, "values": {"stable_charges": null, "transition_levels": null}, "ground_state": {"method": "r²SCAN", "program": "our DFT code", "energy_above_hull_meV_per_atom": 0, "magnetic_order": "none"}, "notes_on_the_results": {"notes": ["VASP then ran DD-RSH-CAM on five of the defect's structures and on the perfect cell, with the atoms held. Those are the states that were stable in r²SCAN or might become so, and the hybrid hasn't tested any other charge. The valence-band top is the perfect cell's highest level, moved by r²SCAN's step from its k-point to the true top, and the gap of 9.1 eV is DD-RSH-CAM's by our DFT code. DD-RSH-CAM's share of exact exchange falls from 100% at short range to 36% at long range, which is the inverse of the crystal's electronic permittivity, and is half way between at 0.3 Å.", "Its levels in DD-RSH-CAM aren't settled, since not every run finished soundly.", "Counting from the valence-band top, the study from r²SCAN's energies, in HSE06's gap of 6.2 eV, has (+1/0) at 0.89 eV; (0/−2) at 3.14 eV. That puts (+1/0) 5.33 eV and (0/−2) 3.08 eV below HSE06's conduction-band bottom.", "These further numbers aren't settled. By DD-RSH-CAM's own states, at +1, 0, −1 and −2, (+1/0) lies 2.24 eV above the valence-band top, and (0/−2) lies 4.01 eV below the conduction-band bottom."], "on_the_method": {"known_error": "This sort of defect wasn't checked systematically, but donors' levels deeper than 0.1 eV were 0.4 eV from measured ones on average, and anion vacancies' 0.2 eV."}}, "run_times": {"this_property": ["Our DFT code, r²SCAN DFPT permittivity and Born charges with their ground state (20 atoms, 54 k-points, further k-points of its own for the field's response): 39 s on 4 vCPUs (Intel Xeon 6975P-C).", "Our DFT code, RPA@r²SCAN dielectric matrix at one q-point with its ground state (20 atoms, 2 k-points, 935 empty bands, 150 eV screening cutoff): 15 s on 16 vCPUs (AMD EPYC).", "Our DFT code, DD-RSH-CAM single point (20 atoms, 24 k-points): 32 s on 16 vCPUs (Intel Xeon).", "Our DFT code, DD-RSH-CAM's screened stand-in single point with band energies (20 atoms, 24 k-points, bands at 1 k-point): 54 s on 16 vCPUs (Intel Xeon).", "Our DFT code, r²SCAN single point (20 atoms, 54 k-points): 15 s on 4 vCPUs (Intel Xeon).", "Our DFT code, HSE06 single point with band energies (20 atoms, 24 k-points, bands at 1 k-point): 47 s on 16 vCPUs (Intel Xeon).", "Our DFT code, r²SCAN single point with band energies (20 atoms, 90 k-points, bands at 4 k-points): 27 s on 4 vCPUs (Intel Xeon).", "Our DFT code, r²SCAN DFPT Γ-point phonons, permittivity and Born charges with their ground state (20 atoms, 54 k-points, further k-points of its own for the field's response): 48 s on 16 vCPUs (Intel Xeon).", "pydefect, finite-size charge corrections, 17 runs: 2 to 3 s each on 4 vCPUs, summing to 43 s.", "Its runs, timed or not, include those on the perfect crystal, and the semilocal search for the defect's structures."]}}